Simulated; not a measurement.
{"material": "Sn(100) on ZrSi(210) (FeB structure)", "family": "metal films on silicides and a germanide", "design": {"metal": "Sn(100)", "substrate": "ZrSi(210)"}, "interface": "Sn(100) on ZrSi(210) (FeB structure)", "metal_structure": "β-tin", "model": "A clean film on a clean face, at 0 K. It is strained to a common cell with at least six of its atoms to a layer, and never to a smaller one or a multiple of that, even where the two lattices match, so it usually meets the face at many different sites. The work of adhesion is the work to part them, or twice the metal's surface energy if that is less. The contact angle follows from it by the Young–Dupré equation.", "method": "r²SCAN+rVV10 with PAW at 450 eV, in the DFT code. The learned potential PET-MAD searched for the face's reconstruction and the film's placing, and DFT relaxed the lowest that it found, with the ceramic's lower half held and the film's outer layers rigid. There is no dipole correction. Each material's crystal and surface energy, and an insulator's band edges, were calculated once beforehand, and aren't among this design's timed runs.", "check_against_measurements": {"summary": "No measurement of wetting was found for these crystals, so the values are unchecked. On insulating oxides and halides, the same method's changes were 0.73 J/m² off, against 0.84 for predicting none.", "properties": {}}, "work_of_adhesion_J_per_m2": 1.19, "work_to_part_J_per_m2": 1.61, "work_to_part_before_sides_relax_J_per_m2": 1.82, "work_to_part_by_PET_MAD_J_per_m2": 1.39, "given_back_as_sides_relax_J_per_m2": {"film": 0.08, "ceramic": 0.13}, "contact_angle_degrees": 0, "metal_surface_energy_J_per_m2": 0.59, "ceramic_surface_energy_mean_of_both_faces_J_per_m2": 1.79, "first_layer_above_highest_ceramic_atom_angstrom": 2.33, "first_layer_to_nearest_ceramic_atom": {"Sn–Si": {"least_angstrom": 2.68, "mean_angstrom": 3.04, "film_atoms": 12, "film_atoms_near_the_least": 4, "near_means_within_angstrom": 0.35}, "Sn–Zr": {"least_angstrom": 3.0, "mean_angstrom": 3.12, "film_atoms": 12, "film_atoms_near_the_least": 12, "near_means_within_angstrom": 0.35}}, "in_the_top_angstrom_of_a_cell_of_the_bare_face": "4 Si and 4 Zr", "area_angstrom2": 109.4, "film_principal_strains": [0.0434, -0.0562], "angle_as_laid_between_film_shortest_in_plane_bond_and_face_shortest_repeat_degrees": 47.2, "k_mesh": [3, 3, 1], "crystals": ["ZrSi is indexed in Pnma, with a = 6.993 Å, b = 3.785 Å, c = 5.306 Å, as DFT relaxed it. It started from the Materials Project's entry mp-893, which PET-MAD relaxed first."], "structure_relaxed_by_PET_MAD": {"cell_angstrom": [[0.0, -10.612, 0.0], [10.306, -5.306, 0.0], [0.0, 0.0, 30.89]], "elements": ["Si", "Si", "Si", "Si", "Zr", "Zr", "Zr", "Zr", "Zr", "Zr", "Zr", "Zr", "Si", "Si", "Si", "Si", "Si", "Si", "Si", "Si", "Zr", "Zr", "Zr", "Zr", "Zr", "Zr", "Zr", "Zr", "Si", "Si", "Si", "Si", "Si", "Si", "Si", "Si", "Zr", "Zr", "Zr", "Zr", "Zr", "Zr", "Zr", "Zr", "Si", "Si", "Si", "Si", "Si", "Si", "Si", "Si", "Zr", "Zr", "Zr", "Zr", "Zr", "Zr", "Zr", "Zr", "Si", "Si", "Si", "Si", "Sn", "Sn", "Sn", "Sn", "Sn", "Sn", "Sn", "Sn", "Sn", "Sn", "Sn", "Sn", "Sn", "Sn", "Sn", "Sn", "Sn", "Sn", "Sn", "Sn", "Sn", "Sn", "Sn", "Sn", "Sn", "Sn", "Sn", "Sn", "Sn", "Sn", "Sn", "Sn", "Sn", "Sn", "Sn", "Sn", "Sn", "Sn", "Sn", "Sn", "Sn", "Sn", "Sn", "Sn", "Sn", "Sn", "Sn", "Sn"], "positions_angstrom": [[7.034, -8.714, 5.5], [7.034, -14.02, 5.5], [1.881, -9.858, 5.5], [1.881, -4.552, 5.5], [9.714, -8.608, 5.85], [9.714, -13.914, 5.85], [4.56, -9.964, 5.85], [4.56, -4.658, 5.85], [7.643, -5.972, 6.326], [7.643, -11.279, 6.326], [2.49, -7.293, 6.326], [2.49, -1.987, 6.326], [5.223, -7.263, 6.205], [5.223, -12.57, 6.205], [0.07, -6.003, 6.206], [0.07, -0.697, 6.206], [4.247, -8.65, 8.141], [4.247, -3.343, 8.141], [9.401, -9.922, 8.142], [9.401, -15.229, 8.142], [6.971, -8.613, 8.307], [6.971, -13.92, 8.307], [1.818, -9.958, 8.307], [1.818, -4.652, 8.307], [4.885, -5.969, 8.825], [4.885, -11.275, 8.825], [10.038, -7.297, 8.825], [10.038, -12.603, 8.825], [2.459, -7.232, 8.988], [2.459, -1.926, 8.988], [7.612, -6.033, 8.988], [7.612, -11.34, 8.988], [1.523, -8.682, 10.725], [1.522, -3.375, 10.723], [6.675, -9.89, 10.725], [6.675, -4.582, 10.721], [4.251, -8.604, 10.879], [4.25, -3.296, 10.878], [9.402, -9.968, 10.879], [9.404, -15.276, 10.877], [2.188, -5.956, 11.379], [2.189, -11.263, 11.382], [7.344, -7.31, 11.381], [7.345, -12.616, 11.383], [10.068, -7.263, 11.572], [10.07, -12.57, 11.57], [4.916, -6.0, 11.566], [4.917, -11.308, 11.575], [3.972, -9.902, 13.349], [3.965, -4.595, 13.341], [9.122, -8.669, 13.349], [9.122, -13.978, 13.342], [1.536, -8.64, 13.484], [1.532, -3.329, 13.479], [6.689, -9.936, 13.489], [6.686, -4.631, 13.475], [9.794, -5.966, 13.966], [9.79, -11.275, 13.96], [4.639, -7.296, 13.951], [4.641, -12.612, 13.97], [7.351, -7.222, 14.088], [7.352, -12.53, 14.091], [2.197, -6.042, 14.089], [2.204, -11.349, 14.095], [13.314, -18.682, 16.423], [8.166, -15.869, 16.429], [15.153, -15.957, 16.322], [9.975, -13.286, 16.277], [11.617, -21.133, 16.504], [16.751, -24.006, 16.499], [16.82, -18.697, 16.514], [11.632, -15.8, 16.506], [18.496, -15.801, 16.433], [13.356, -13.376, 16.418], [15.149, -21.2, 16.267], [10.017, -18.578, 16.295], [15.321, -21.089, 19.387], [10.184, -18.379, 19.402], [17.051, -18.411, 19.552], [11.9, -15.729, 19.55], [13.569, -13.069, 19.406], [8.439, -10.432, 19.434], [13.299, -18.756, 19.436], [18.434, -21.435, 19.429], [15.014, -16.137, 19.413], [9.85, -13.427, 19.405], [11.537, -21.4, 19.537], [16.67, -24.089, 19.544], [13.647, -18.252, 22.456], [8.493, -15.599, 22.456], [15.364, -15.599, 22.456], [10.211, -12.946, 22.456], [11.929, -20.905, 22.456], [17.082, -23.558, 22.456], [16.653, -18.915, 22.456], [11.5, -16.262, 22.456], [18.37, -16.262, 22.456], [13.217, -13.609, 22.456], [14.935, -21.568, 22.456], [9.782, -18.915, 22.456], [15.364, -20.905, 25.39], [10.211, -18.252, 25.39], [17.082, -18.252, 25.39], [11.929, -15.599, 25.39], [13.647, -12.946, 25.39], [8.494, -10.293, 25.39], [13.217, -18.915, 25.39], [18.37, -21.568, 25.39], [14.935, -16.262, 25.39], [9.782, -13.609, 25.39], [11.5, -21.568, 25.39], [16.653, -24.222, 25.39]]}, "structure_relaxed_by_DFT": {"cell_angstrom": [[0.0, -10.612, 0.0], [10.306, -5.306, 0.0], [0.0, 0.0, 30.89]], "elements": ["Si", "Si", "Si", "Si", "Zr", "Zr", "Zr", "Zr", "Zr", "Zr", "Zr", "Zr", "Si", "Si", "Si", "Si", "Si", "Si", "Si", "Si", "Zr", "Zr", "Zr", "Zr", "Zr", "Zr", "Zr", "Zr", "Si", "Si", "Si", "Si", "Si", "Si", "Si", "Si", "Zr", "Zr", "Zr", "Zr", "Zr", "Zr", "Zr", "Zr", "Si", "Si", "Si", "Si", "Si", "Si", "Si", "Si", "Zr", "Zr", "Zr", "Zr", "Zr", "Zr", "Zr", "Zr", "Si", "Si", "Si", "Si", "Sn", "Sn", "Sn", "Sn", "Sn", "Sn", "Sn", "Sn", "Sn", "Sn", "Sn", "Sn", "Sn", "Sn", "Sn", "Sn", "Sn", "Sn", "Sn", "Sn", "Sn", "Sn", "Sn", "Sn", "Sn", "Sn", "Sn", "Sn", "Sn", "Sn", "Sn", "Sn", "Sn", "Sn", "Sn", "Sn", "Sn", "Sn", "Sn", "Sn", "Sn", "Sn", "Sn", "Sn", "Sn", "Sn", "Sn", "Sn"], "positions_angstrom": [[7.034, -8.714, 5.5], [7.034, -14.02, 5.5], [1.881, -9.858, 5.5], [1.881, -4.552, 5.5], [9.714, -8.608, 5.85], [9.714, -13.914, 5.85], [4.56, -9.964, 5.85], [4.56, -4.658, 5.85], [7.643, -5.972, 6.326], [7.643, -11.279, 6.326], [2.49, -7.293, 6.326], [2.49, -1.987, 6.326], [5.223, -7.263, 6.205], [5.223, -12.57, 6.205], [0.07, -6.003, 6.206], [0.07, -0.697, 6.206], [4.247, -8.65, 8.141], [4.247, -3.343, 8.141], [9.401, -9.922, 8.142], [9.401, -15.229, 8.142], [6.971, -8.613, 8.307], [6.971, -13.92, 8.307], [1.818, -9.958, 8.307], [1.818, -4.652, 8.307], [4.885, -5.969, 8.825], [4.885, -11.275, 8.825], [10.038, -7.297, 8.825], [10.038, -12.603, 8.825], [2.459, -7.232, 8.988], [2.459, -1.926, 8.988], [7.612, -6.033, 8.988], [7.612, -11.34, 8.988], [1.474, -8.68, 10.711], [1.471, -3.371, 10.711], [6.626, -9.896, 10.714], [6.625, -4.588, 10.707], [4.201, -8.62, 10.887], [4.198, -3.311, 10.89], [9.352, -9.953, 10.892], [9.353, -15.262, 10.886], [2.117, -5.954, 11.36], [2.12, -11.259, 11.363], [7.271, -7.313, 11.361], [7.272, -12.621, 11.36], [10.0, -7.252, 11.573], [10.002, -12.56, 11.566], [4.846, -6.011, 11.563], [4.848, -11.322, 11.574], [3.891, -9.896, 13.347], [3.88, -4.591, 13.339], [9.04, -8.675, 13.356], [9.036, -13.987, 13.332], [1.452, -8.626, 13.445], [1.447, -3.315, 13.446], [6.606, -9.948, 13.454], [6.6, -4.644, 13.436], [9.705, -5.974, 13.969], [9.698, -11.292, 13.956], [4.548, -7.28, 13.946], [4.55, -12.605, 13.975], [7.267, -7.23, 14.071], [7.267, -12.54, 14.062], [2.11, -6.035, 14.069], [2.122, -11.339, 14.072], [13.268, -18.769, 16.399], [8.088, -15.88, 16.399], [15.126, -15.992, 16.348], [9.946, -13.325, 16.283], [11.57, -21.191, 16.51], [16.675, -23.999, 16.49], [16.845, -18.642, 16.52], [11.637, -15.804, 16.513], [18.492, -15.692, 16.402], [13.326, -13.387, 16.399], [15.18, -21.157, 16.267], [10.063, -18.546, 16.322], [15.324, -21.076, 19.344], [10.183, -18.367, 19.361], [17.04, -18.376, 19.546], [11.89, -15.725, 19.54], [13.564, -13.045, 19.367], [8.417, -10.423, 19.379], [13.28, -18.762, 19.396], [18.435, -21.454, 19.392], [14.997, -16.152, 19.374], [9.84, -13.444, 19.354], [11.49, -21.425, 19.532], [16.637, -24.081, 19.516], [13.65, -18.251, 22.436], [8.497, -15.598, 22.436], [15.368, -15.598, 22.436], [10.214, -12.945, 22.436], [11.932, -20.904, 22.436], [17.085, -23.558, 22.436], [16.656, -18.914, 22.436], [11.503, -16.261, 22.436], [18.374, -16.261, 22.436], [13.22, -13.608, 22.436], [14.938, -21.568, 22.436], [9.785, -18.914, 22.436], [15.368, -20.904, 25.37], [10.214, -18.251, 25.37], [17.085, -18.251, 25.37], [11.932, -15.598, 25.37], [13.65, -12.945, 25.37], [8.497, -10.292, 25.37], [13.221, -18.914, 25.37], [18.374, -21.568, 25.37], [14.938, -16.261, 25.37], [9.785, -13.608, 25.37], [11.503, -21.568, 25.37], [16.656, -24.221, 25.37]]}, "work_of_adhesion_is_capped": "The calculated work to part is larger than the metal's own work of cohesion, so the work of adhesion is the latter. The work to part is the interface's, and a margin of under about 0.1 J/m² doesn't settle which would break first.", "run_times": ["search of a film's placings with PET-MAD (112 atoms): 55 s on 16 vCPUs (Intel Xeon).", "r²SCAN+rVV10 relaxation of a slab, 5 runs (48 to 112 atoms): 50 to 447 s each on 16 vCPUs (AMD EPYC, Intel Xeon)."]}